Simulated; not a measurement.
{"formula": "MgZr3Rh2", "space_group": "P4mm", "property": "magnetic ground state among collinear orders", "method": {"name": "r²SCAN", "program": "dft", "known_error": "On metals with no moment on V to Ni or in an f shell in our tests, it told rightly whether a magnet has a net moment or is an antiferromagnet in 4 of 7, gave moments to 7 of 18 that have no magnetic order, and made weak magnets' moments several times too large. Its competing phases and elements may have used any of our builds. Put on one zero, their energies agreed within 0.13 meV per atom in nine of ten, but about one magnetic run in fifty ended in another state."}, "notes": ["The moments are spins alone, and a site's is that within a sphere whose radius is about 0.4 of its atom's shortest bond.", "A label such as Zr3 counts that element's sites, in the structure's order.", "The polarisation is averaged over about 0.1 eV.", "r²SCAN can give a metal moments that are too large, or that the real one lacks, and can choose the wrong order."], "caution": "Some of these results are doubtful; see the notes after them.", "values": {"magnetic_order": "ferromagnetic", "kind_of_order_is_decided_in_this_method": false, "net_moment_μB_per_formula_unit": 1.0, "magnetisation_T": 0.1, "site_moments_μB": {"Zr3": 0.44, "Rh1": 0.12, "Rh2": 0.07}, "spin_polarisation_at_fermi_level_percent": 2, "list_of_orders": [{"order": "parallel spins", "energy_meV_per_magnetic_atom": 0}, {"order": "spins opposed in none of the Zr3–Zr3 pairs at 3.27 Å, none at 4.63 Å and all at 10.57 Å", "energy_meV_per_magnetic_atom": 4.7}, {"order": "spins opposed in 1/4 of the Zr3–Zr3 pairs at 3.27 Å, half at 4.63 Å and none at 10.57 Å", "energy_meV_per_magnetic_atom": 32}, {"order": "spins opposed in half of the Zr3–Zr3 pairs at 3.27 Å, half at 4.63 Å and none at 10.57 Å (0.3 μB on Zr)", "energy_meV_per_magnetic_atom": 52}]}, "structure": {"cell": {"a": 3.272, "c": 10.574}, "sites": [["Mg", "1a", 0, 0, 0], ["Zr", "1a", 0, 0, 0.2897], ["Zr", "1b", 0.5, 0.5, 0.4849], ["Zr", "1b", 0.5, 0.5, 0.7955], ["Rh", "1a", 0, 0, 0.6417], ["Rh", "1b", 0.5, 0.5, 0.1475]], "relaxed_in": "r²SCAN", "starting_structure": "a calculated one from the Open Quantum Materials Database"}, "ground_state": {"method": "r²SCAN", "program": "dft", "energy_above_hull_meV_per_atom": 75}, "notes_on_the_results": {"notes": ["By their coarse meshes of k-points, the list's energies can be several meV off.", "The magnetic order is undecided, since the lowest states are too close to rank with confidence. One of them has opposed spins and no net moment, and the values are for another.", "This is the lowest state found from nine collinear starts. The list's distances and energies, per magnetic atom, are from rougher runs with fewer k-points, on the structure relaxed from parallel spins. With the full k-points, and relaxed only where that promised a gain, the best other state lies 3.5 meV per magnetic atom higher. The list leaves out further states, from +63 up. The atoms that count as magnetic here are 1/3 of the Zr."]}}